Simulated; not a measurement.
{"property": "capture of carriers at a defect's level", "host": "monoclinic ZrO₂", "formula": "ZrO2", "space_group": "P2_1/c", "defect": "an interstitial C", "symbol": "C_i", "level": "(+3/+2)", "method": "Every value is calculated by DFT, and not measured, in our plane-wave PAW DFT code. Each is under its method's name: the screened hybrid HSE06; DD-r²SCAN, which is r²SCAN with a share of 1/ε∞ = 0.206 of unscreened exact exchange; the middle-range hybrid HISS; or plain r²SCAN, whose gap is too narrow. The cell has 144 sites, on r²SCAN's lattice, with one mean-value k-point and smooth cutoffs centred on 510 eV (HSE06 and HISS) and 540 eV (DD-r²SCAN and r²SCAN). Each charge's start came from a search of many sites, shapes and spins in r²SCAN and HSE06. HSE06 relaxed those starts. To find two states that a downhill path joins, one charge's structure is then given the other charge and relaxed. Each method relaxed both states at those spins, and followed each along the line through the minima, with closed shells kept unpolarised. Lower electronic states were searched for at both minima's structures, and not at the other points. The points take a looser SCF tolerance than the default, which moved a test's energy by under 0.2 meV. Where the carrier leaves its orbital on the defect, the difference of the two curves is extended as a straight line. Levels have Kumagai and Oba's correction (Phys. Rev. B 89, 195205), and count from that method's own band edges. The ions beyond the cell are added, as a second vibration that a point charge displaces, to the relaxation energies, Huang–Rhys factors, light, barriers and cross-sections. Cross-sections follow Alkauskas, Yan and Van de Walle (Phys. Rev. B 90, 075202), on each method's anharmonic curves. All take HSE06's electron–phonon coupling with the bands within 26 meV of the edge, uncorrected for the cell's charge, and a point charge's Sommerfeld factor at HSE06's harmonic mean mass. That analysis is by our own code. There is no spin–orbit coupling, dispersion term, vibrational entropy or narrowing of the gap by vibrations.", "lab_check": {"result": "This kind missed most of the marks that were set before it was compared with measurements. Only its levels passed. The figures are HSE06's, mostly for Si, Ge and GaN, and no gate oxide or silicon nitride was checked.", "levels": "Passed in HSE06 and DD-r²SCAN, and missed in the other two. 55 of 57 were found, and missed by 0.13 eV on average (10% of the gap), and by up to 0.67. DD-r²SCAN's missed by 0.13, HISS's by 0.18 and r²SCAN's by 0.28. Differences within a host missed by 0.14 eV, which is 90% of their mean size, though those over 0.2 eV had the right sign in 93% of pairs. The only three in oxides (Ga₂O₃ and ZnO) were all about 0.4 eV too shallow (34 to 71% of their depth). HSE06's gaps of GaN and AlN are 8% too narrow, and the other hybrids' 5 to 16% too wide. Oxides' gaps may be further off.", "relaxation_energies": "Missed. 20 were too large by 0.17 eV on average (53% of the measured mean), as an offset and not a factor, and the other hybrids' were larger still. In GaN about 0.07 eV of that comes from how the measured ones are defined. Changes within a host were good to 28%, and those over 0.1 eV had the right sign in 96% of pairs. Ten phonon energies were 37% too low, largely as they leave out the ions beyond the cell.", "light": "Missed. All 16 energies were too low, by 0.45 eV on average (17%; DD-r²SCAN's missed by 12% and HISS's by 11%) and by up to 1.3 in ZnO, though changes over 0.2 eV within a host all had the right sign. Ten widths in GaN were within 11% on average, but their order was unreliable.", "cross_sections": "Missed badly. 30 of 44 got a value. The 16 that release under three times their relaxation energy were off by a median factor of 10, and by up to 10⁵. The other 14 were off by a median factor of about 6,000, and by up to 10¹⁰ or more, nearly all too low, as were all 7 at attractive centres.", "barriers": "Missed. The cross-sections' own had a value for only 11, which missed by 0.02 eV on average, or as much as their size. Of the 16 classical barriers on the curves, 8 were under 0.1 eV, and the rest were 0.12 to 2.3 eV. So a high barrier or a small cross-section here doesn't show that the real capture is slow."}, "known_error": "A random sample, of 69 levels of 25 defects, was repeated in HSE06 in a cell about twice as large, at one k-point. In gaps over 2 eV the levels moved by 0.3% of the gap on average, the relaxation energies by 1.5% of their mean and the barriers by 5% of theirs. In narrower gaps those were 1.3%, 7% and 27%, the last mostly in a few cases. Cross-sections typically moved under twofold, but at worst by over 10⁵ (in Ge). By the later, fuller set of those repeats, about one in nine distances between the minima, and one in seven Huang–Rhys factors, moved by 10% or more. Searching 26 crossings in all coordinates changed their barriers by about 20% of their mean, and lowered 5 by over 0.1 eV. In a small cell, VASP's HSE06 repeated 172 sums of the two relaxation energies to 0.3% of their mean in the wider gaps, and to 0.5% in the narrower. In one more it ended in another electronic state, and was 55% higher. A barrier that rests on an extended curve is rough. Searching 47 defects again, with three times the random moves, found a state that was over 0.1 eV lower at 5 of their 154 stable charges (3%), all in oxides.", "definitions": "Q is the mass-weighted distance along the straight line from the higher charge's minimum (x = 0) to the lower's (x = 1). A charge's relaxation energy is its energy at the other's structure above its own minimum. Its phonon energy is from the cell's curvature along Q about that minimum, and its Huang–Rhys factor counts the phonons in its relaxation. A barrier on the curves is the least classical energy at which the two states meet, with the carrier at its band's edge. Tunnelling or a crossing off the line can make a real activation energy far lower, and a repulsive centre's field adds to it. Marcus's is (released − λ)²/4λ, for the mean relaxation energy λ, where the two are within twofold. A capture is inverted if it releases more than the final charge's relaxation energy. Light's energies are vertical ones, between the level and that band's edge. They're given where they lie in the gap and both charges keep the carrier on the defect, and don't show that it glows. A width is at half height, for a Gaussian. It takes one vibration along the line for all those in the cell, and so is narrower than they would give wherever soft and stiff ones both take part. A cross-section is for direct capture by many phonons alone, into one final structure, and is the coefficient over √(3kT/m), with the density-of-states mass. It leaves out capture through excited or hydrogen-like states, other vibrations, Auger capture and light, so a real one can be far larger. The carrier is taken to be in its band, though many oxides trap holes by themselves. A host's atom between the sites, with an empty site beside it, has sometimes just swung aside by about 1 Å, with its bonds whole. A small v is a vacancy.", "notes_with_values_in_HSE06_unless_they_name_another_method": ["In this host HSE06 traps a hole with no defect, about 0.18 eV from its band's edge. So a defect binds one only by as much as its level is deeper than that."], "band_gap_eV": {"HSE06": 5.29, "DD-r²SCAN": 6.01, "HISS": 6.14, "r²SCAN": 4.15}, "level_above_valence_band_eV": {"HSE06": 2.57, "DD-r²SCAN": 3.01, "HISS": 3.19, "r²SCAN": 1.81}, "distance_between_the_minima_u½Å": {"HSE06": 2.56, "DD-r²SCAN": 2.56, "HISS": 2.63, "r²SCAN": 2.48}, "longest_move_of_an_atom_Å": {"HSE06": 0.31, "DD-r²SCAN": 0.31, "HISS": 0.31, "r²SCAN": 0.32}, "part_of_each_relaxation_energy_from_ions_beyond_the_cell_eV": 0.27, "states": [{"charge": 3, "net_spin_μB": 1, "structure_in_HSE06": "One C lies between the sites, with 3 O at 1.35 to 1.38 Å and 3 Zr at 2.64 to 2.76 Å. Of the host's other atoms, these have drawn apart: Zr–O from 2.26 to 3.09 Å.", "relaxation_energy_eV": {"HSE06": 1.81, "DD-r²SCAN": 1.9, "HISS": 1.99, "r²SCAN": 1.7}, "phonon_energy_meV": {"HSE06": 43, "DD-r²SCAN": 44, "HISS": 44, "r²SCAN": 44}, "Huang_Rhys_factor": {"HSE06": 39.0, "DD-r²SCAN": 40.0, "HISS": 42.0, "r²SCAN": 35.0}}, {"charge": 2, "net_spin_μB": 0, "structure_in_HSE06": "One C lies between the sites, with 3 O at 1.42 to 1.50 Å and 4 Zr at 2.57 to 2.87 Å. Of the host's other atoms, these have drawn apart: Zr–O from 2.26 to 3.17 Å.", "relaxation_energy_eV": {"HSE06": 1.72, "DD-r²SCAN": 1.8, "HISS": 1.9, "r²SCAN": 1.61}, "phonon_energy_meV": {"HSE06": 48, "DD-r²SCAN": 49, "HISS": 49, "r²SCAN": 48}, "Huang_Rhys_factor": {"HSE06": 33.0, "DD-r²SCAN": 34.0, "HISS": 36.0, "r²SCAN": 31.0}}], "electron_capture": {"reaction": "C_i(+3) + e⁻ → C_i(+2)", "centre": "attractive", "energy_released_eV": {"HSE06": 2.72, "DD-r²SCAN": 3.0, "HISS": 2.94, "r²SCAN": 2.34}, "Marcus's_barrier_eV": {"HSE06": 0.13, "DD-r²SCAN": 0.18, "HISS": 0.13, "r²SCAN": 0.07}, "emitted_light_eV": {"HSE06": 0.99, "DD-r²SCAN": 1.2, "HISS": 1.04, "r²SCAN": 0.73}, "its_width_at_0_K_eV": {"HSE06": 0.62, "DD-r²SCAN": 0.63, "HISS": 0.66, "r²SCAN": 0.58}, "absorbed_light_that_frees_the_carrier_eV": {"HSE06": 4.53, "DD-r²SCAN": 4.9, "HISS": 4.93, "r²SCAN": 4.04}, "doubts_on_the_cross_section": "An attractive centre often captures much faster through its hydrogen-like states. A value over 1.4e-14 cm² passes what s-wave scattering allows at 300 K, so it only shows that the capture is very fast.", "direct_multiphonon_cross_section_at_300_K_cm²": {"HSE06": 3.4e-15, "DD-r²SCAN": 4.1e-16, "HISS": 3.8e-15, "r²SCAN": 2.3e-14}, "its_range_among_the_hybrids_in_decades": 1.0, "in_HSE06": {"coupling_eV_per_u½Å": 0.028, "coupling_taken_at": "C_i(+2)", "Sommerfeld_factor_at_300_K": 29.0, "coefficient_at_300_K_cm³_per_s": 2.3e-08, "cross_section_cm²": {"150 K": 2.9e-15, "450 K": 5.4e-15}, "its_activation_energy_near_300_K_eV": 0.02}}, "hole_capture": {"reaction": "C_i(+2) + h⁺ → C_i(+3)", "centre": "repulsive", "energy_released_eV": {"HSE06": 2.57, "DD-r²SCAN": 3.01, "HISS": 3.19, "r²SCAN": 1.81}, "barrier_rests_on_an_extended_curve_in": "r²SCAN", "barrier_on_the_curves_eV": {"r²SCAN": 0.0}, "Marcus's_barrier_eV": {"HSE06": 0.09, "DD-r²SCAN": 0.18, "HISS": 0.2, "r²SCAN": 0.0}, "emitted_light_eV": {"HSE06": 0.76, "DD-r²SCAN": 1.11, "HISS": 1.21, "r²SCAN": 0.11}, "its_width_at_0_K_eV": {"DD-r²SCAN": 0.72, "HISS": 0.74}, "absorbed_light_that_frees_the_carrier_eV": {"HSE06": 4.3, "DD-r²SCAN": 4.81, "HISS": 5.09, "r²SCAN": 3.42}, "doubts_on_the_cross_section": "A point charge overstates the repulsion of so heavy or weakly screened a carrier.", "direct_multiphonon_cross_section_at_300_K_cm²": {"HSE06": 4.9e-20, "DD-r²SCAN": 5e-21, "HISS": 3.2e-21, "r²SCAN": 4.7e-19}, "its_range_among_the_hybrids_in_decades": 1.2, "in_HSE06": {"coupling_eV_per_u½Å": 0.029, "coupling_taken_at": "C_i(+3)", "Sommerfeld_factor_at_300_K": 2.9e-05, "coefficient_at_300_K_cm³_per_s": 3.1e-13, "cross_section_cm²": {"150 K": 1.4e-21, "450 K": 3.2e-19}, "its_activation_energy_near_300_K_eV": 0.13}}, "agreement_between_methods": {"the_level_lies": {"in the gap's lower half": "HSE06 and r²SCAN", "in the gap's upper half": "DD-r²SCAN and HISS"}, "the_lower_barrier_on_the_curves_is": {"the hole's": "HSE06, DD-r²SCAN and r²SCAN", "neither, within 0.05 eV or both too high": "HISS"}, "the_electron's_capture_is": {"inverted": "HSE06, DD-r²SCAN, HISS and r²SCAN"}, "the_hole's_capture_is": {"inverted": "HSE06, DD-r²SCAN, HISS and r²SCAN"}, "range_of_λ_among_the_hybrids_as_percent_of_its_mean": 9}, "atoms_in_HSE06": {"orbital_that_takes_the_carrier": "By Löwdin's projections at x = 0.5 and one k-point, which can make like atoms differ, it has 47% on C1 (mostly p), 10% on Zr4 (mostly d), 8% on O2 (mostly p), 8% on O1 (mostly p) and 6% on O3 (mostly p), and 1% on the half of the atoms that is furthest from the defect.", "bonds_and_near_distances_that_change_most_Å_from_+3_to_+2": ["Zr4–C1 3.017 → 2.569", "Zr5–C1 3.051 → 2.874", "Zr3–C1 2.759 → 2.905", "O3–C1 1.380 → 1.499", "O6–Zr4 2.284 → 2.386", "Zr4–O7 2.177 → 2.279"], "columns": "atom | place at x = 0, in Å from the defect's middle | move to x = 1, in Å | moments at x = 0 and 1, in μB | Bader charges likewise", "nearest_atoms": ["C1 | 0.00 0.00 0.00 | -0.06 0.14 0.27 | 0.46 0.00 | 1.66 1.02", "O1 | 0.89 -0.93 0.40 | 0.02 0.03 0.06 | 0.11 0.00 | -1.31 -1.29", "O2 | 0.56 1.14 -0.46 | 0.03 0.04 0.02 | 0.11 0.00 | -1.30 -1.29", "O3 | -0.90 -0.56 -0.88 | -0.02 0.06 0.10 | 0.09 0.00 | -1.30 -1.26", "O4 | -1.82 -0.89 1.43 | -0.08 -0.05 0.02 | 0.04 0.00 | -1.38 -1.36", "Zr1 | 2.60 0.30 -0.39 | -0.05 -0.01 0.02 | 0.02 0.00 | 2.71 2.72", "Zr2 | -0.73 -2.54 0.21 | 0.02 0.06 -0.01 | 0.01 0.00 | 2.70 2.71", "O5 | 1.58 -0.38 -2.18 | 0.00 -0.02 0.00 | 0.00 0.00 | -1.34 -1.34", "Zr3 | -0.17 0.73 -2.66 | 0.00 -0.02 0.08 | 0.01 0.00 | 2.72 2.72", "Zr4 | -1.06 0.67 2.75 | 0.05 -0.03 -0.14 | 0.05 0.00 | 2.73 2.69", "Zr5 | -0.70 2.96 0.17 | 0.01 -0.02 0.00 | 0.01 0.00 | 2.74 2.74", "O6 | -2.18 -0.87 4.01 | -0.01 -0.02 0.00 | 0.00 0.00 | -1.38 -1.38", "O7 | -2.63 1.80 3.74 | 0.00 -0.01 -0.02 | 0.00 0.00 | -1.38 -1.39"]}, "curves_in_HSE06": {"columns": "x | Q in u½Å | the cell's energy in eV above its own minimum, of C_i(+3) | of C_i(+2). Brackets mark a point that the curve leaves out, as one charge's electrons are changing their state there or before it, and a dash one that wasn't obtained.", "points": ["-1.57 | -4.02 | 2.529 | –", "-1.06 | -2.72 | 1.341 | (4.013)", "-0.66 | -1.69 | 0.573 | 3.126", "-0.30 | -0.78 | 0.130 | 2.234", "0.00 | 0.00 | 0.000 | 1.454", "0.25 | 0.64 | 0.093 | 0.877", "0.50 | 1.28 | 0.379 | 0.413", "0.75 | 1.92 | 0.862 | 0.109", "1.00 | 2.56 | 1.539 | 0.000", "1.29 | 3.30 | 2.534 | 0.159", "1.55 | 3.98 | (3.484) | 0.618", "1.82 | 4.66 | – | 1.422", "2.08 | 5.33 | – | 2.628"]}, "host_crystal": {"primitive_cell_Å": ["5.1534 0.0000 -0.0098", "0.0000 5.2249 0.0000", "-0.8617 0.0000 5.2606"], "supercell_matrix": [[-1, -2, -1], [1, -2, 1], [-2, 1, 1]], "nearest_image_Å": 12.5, "means_over_directions_in_r²SCAN": {"optical_permittivity": 4.86, "static_permittivity": 20.1, "mean_longitudinal_optical_phonon_meV": 87}, "masses_of_one_band_and_valley_in_HSE06": {"electron": {"density_of_states": 3.1, "harmonic_mean": 1.4}, "hole": {"density_of_states": 3.3, "harmonic_mean": 2.6}}}, "notes_on_the_results": {"notes_with_values_in_HSE06_unless_they_name_another_method": ["C_i(+3) is never the lowest charge (a negative U), by at least 0.59 eV: +4 and +2 are equal at 2.48 eV from the valence band's edge.", "This C_i(+2) lies 0.69 eV above the lowest that was found at that charge, and so is metastable. The level between the two charges' lowest states is at 1.89 eV from the valence band's edge."]}, "run_times": ["HSE06 relaxation and search for lower electronic states in our DFT code, 4 runs (145 atoms): 22 to 29 s each on one H100.", "HSE06 in our DFT code: both charges' relaxations, the points of both curves, and the searches for lower electronic states (145 atoms): 157 s on one H100.", "HSE06 relaxation of the perfect supercell, and band edges in the primitive cell, in our DFT code (144 atoms): 16 s on one H200.", "HSE06 electron–phonon couplings with the band edges in our DFT code (145 atoms): 147 s on one H100.", "DD-r²SCAN in our DFT code: both charges' relaxations, the points of both curves, and the searches for lower electronic states (145 atoms): 241 s on one H100.", "DD-r²SCAN relaxation of the perfect supercell, and band edges in the primitive cell, in our DFT code (144 atoms): 24 s on one H200.", "HISS in our DFT code: both charges' relaxations, the points of both curves, and the searches for lower electronic states (145 atoms): 209 s on one H100.", "HISS relaxation of the perfect supercell, and band edges in the primitive cell, in our DFT code (144 atoms): 33 s on one H200.", "r²SCAN in our DFT code: both charges' relaxations, the points of both curves, and the searches for lower electronic states (145 atoms): 593 s on 32 vCPUs (AMD EPYC).", "r²SCAN relaxation of the perfect supercell, and band edges in the primitive cell, in our DFT code (144 atoms): 12 s on 32 vCPUs (AMD EPYC)."]}